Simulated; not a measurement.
{"formula": "V3Mo2Mn", "space_group": "Cmmm", "property": "relaxed structure and formation energy", "method": {"name": "r²SCAN", "program": "dft", "known_error": "On magnetic metals in our tests, it missed measured formation enthalpies by 0.08 eV per atom and volumes by 2% on average. Its competing phases and elements may have used any of our builds. Put on one zero, their energies agreed within 0.13 meV per atom in nine of ten, but about one magnetic run in fifty ended in another state."}, "notes": ["A learned potential took the relaxation's first steps, and DFT finished it. No distortion of lower symmetry was looked for, except any that an order of spins or orbitals brings, so the crystal may be unstable against one.", "The hull is built from a list of measured and predicted phases of these elements, in the same method. Most of those were relaxed by a learned potential and then loosely by DFT, which in a few left the potential's cell as it was.", "In our tests the cohesive energies of 22 transition metals missed by 0.4 eV per atom on average, and a compound carries its elements' errors in proportion.", "The states at the Fermi level are averaged over about 0.1 eV.", "A label such as V1 counts that element's sites, in the structure's order.", "The formation energy is relative to bcc V, bcc Mo and antiferromagnetic δ-Mn (lower in r²SCAN than its usual form).", "Our list of phases has no other structure of this formula, so none was compared.", "r²SCAN can give a metal moments that are too large, or that the real one lacks, and can choose the wrong order."], "structure": {"cell": {"a": 4.277, "b": 12.84, "c": 6.087}, "sites": [["V", "4k", 0, 0, 0.2504], ["V", "8n", 0, 0.3327, 0.2512], ["Mo", "2b", 0.5, 0, 0], ["Mo", "2c", 0.5, 0, 0.5], ["Mo", "4i", 0, 0.1669, 0], ["Mn", "4j", 0, 0.1696, 0.5]], "relaxed_in": "r²SCAN", "before_relaxation": {"source": "a calculated one from the Alexandria database", "space_group": "Cmmm", "cell": {"a": 4.259, "b": 12.786, "c": 6.037}, "sites": [["V", "4k", 0, 0, 0.2554], ["V", "8n", 0, 0.3302, 0.2591], ["Mo", "2b", 0.5, 0, 0], ["Mo", "2c", 0.5, 0, 0.5], ["Mo", "4i", 0, 0.1667, 0], ["Mn", "4j", 0, 0.1687, 0.5]]}}, "values": {"formation_energy_eV_per_atom": -0.118, "energy_above_hull_meV_per_atom": 43, "cohesive_energy_eV_per_atom": 4.87, "band_gap_eV": 0.0, "states_at_fermi_level_per_eV_per_atom": 0.49, "unenhanced_sommerfeld_coefficient_mJ_per_K2_per_mol_of_atoms": 1.16, "density_g_per_cm3": 7.94, "volume_Å3_per_atom": 13.93, "magnetic_order": "antiferromagnetic", "kind_of_order_is_decided_in_this_method": true, "net_moment_μB_per_formula_unit": 0.0, "dimensions_of_bonding": 3, "is_polar": false, "nearest_neighbours_Å": {"V–Mn": 2.58, "V–Mo": 2.62}, "neighbours": {"V1": "6 Mo (2 at 2.62 and 4 at 2.63 Å), 2 Mn at 2.65 Å and 6 V (4 at 3.03, 1 at 3.04 and 1 at 3.05 Å)", "V2": "3 Mn (1 at 2.58 and 2 at 2.62 Å), 5 Mo (1 at 2.62, 3 at 2.63 and 1 at 2.64 Å) and 6 V (2 at 3.01, 3 at 3.03 and 1 at 3.06 Å)", "Mo1": "8 V (4 at 2.63 and 4 at 2.64 Å) and 6 Mo (4 at 3.03 and 2 at 3.04 Å)", "Mo2": "8 V (4 at 2.62 and 4 at 2.63 Å), 2 Mo at 3.04 Å and 4 Mn at 3.05 Å", "Mo3": "8 V (2 at 2.62 and 6 at 2.63 Å), 4 Mo (2 at 3.02 and 2 at 3.03 Å) and 2 Mn at 3.04 Å", "Mn": "8 V (2 at 2.58, 4 at 2.62 and 2 at 2.65 Å), 2 Mn at 2.97 Å and 4 Mo (2 at 3.04 and 2 at 3.05 Å)"}, "lowest_mixture_of_other_formulas": [{"formula": "VMo", "space_group": "Pm-3m", "share_of_atoms": 0.667, "formation_energy_eV_per_atom": -0.13, "structure_is_from": "OQMD"}, {"formula": "VMn", "space_group": "Pm-3m", "share_of_atoms": 0.333, "formation_energy_eV_per_atom": -0.224, "structure_is_from": "the Materials Project"}], "energy_above_that_mixture_meV_per_atom": 43}, "run_times": {"relaxation_and_ground_state": ["The learned potential PET-OMat, first guess at the structure, which DFT may not use (12 atoms): 7 s on 4 vCPUs (AMD EPYC).", "r²SCAN single point, 2 runs (12 atoms, spin-polarised): 38 s (72 k-points) and 2.6 min (216 k-points, light settings) on 4 vCPUs (AMD EPYC).", "r²SCAN single point, 3 runs (12 atoms, 270 k-points, spin-polarised, light settings): 44 s to 1.9 min each on 16 vCPUs (AMD EPYC), summing to 3.7 min.", "r²SCAN relaxation, 4 runs: from 15 s (12 atoms, 216 k-points, 6 steps) to 74 s (24 atoms, 288 k-points, spin-polarised, 4 steps) on 16 vCPUs (AMD EPYC), summing to 2.6 min.", "r²SCAN single point, 4 runs (12 atoms, light settings): from 11 s (270 k-points) to 42 s (216 k-points, spin-polarised) on 4 vCPUs (AMD EPYC), summing to 1.9 min.", "r²SCAN single point, 62 runs (spin-polarised): from 9 s (12 atoms, 270 k-points, light settings) to 56 s (24 atoms, 288 k-points) on 16 vCPUs (AMD EPYC), summing to 28 min.", "r²SCAN relaxation, 4 runs (spin-polarised): from 5.7 min (12 atoms, 216 k-points, 7 steps) to 8.0 min (24 atoms, 120 k-points, 10 steps) on 16 vCPUs (AMD EPYC), summing to 26 min.", "r²SCAN single point with band energies (24 atoms, 288 k-points, bands at 140 k-points, spin-polarised): 1.9 min on 16 vCPUs (AMD EPYC).", "Together these used 17 vCPU-hours."]}}